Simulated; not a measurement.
{"formula": "Mn4Cu2Ga2N", "space_group": "P4/mmm", "property": "a calculation that gave no result", "of": {"calculation": "magnetocrystalline anisotropy", "settings": {"functional": "r2SCAN", "self-consistent": false}}, "method": {"name": "magnetocrystalline anisotropy, for the crystal as relaxed in r²SCAN", "program": "dft"}, "notes": ["The remaining notes are on the crystal's structure and ground state.", "r²SCAN can give a metal moments that are too large, or that the real one lacks, and can choose the wrong order.", "r²SCAN's large moments on Mn made several metals' volumes over 5% too large in our tests."], "caution": "The crystal's structure or ground state is in some doubt; see the notes after the results.", "structure": {"cell": {"a": 3.904, "c": 7.549}, "sites": [["Mn", "2e", 0, 0.5, 0.5], ["Mn", "2g", 0, 0, 0.229], ["Cu", "2f", 0, 0.5, 0], ["Ga", "2h", 0.5, 0.5, 0.2275], ["N", "1b", 0, 0, 0.5]], "relaxed_in": "r²SCAN", "starting_structure": "a calculated one, made by putting other elements into a structure from the Materials Project or the Crystallography Open Database and relaxing it with the learned potential PET-OMat"}, "ground_state": {"method": "r²SCAN", "program": "dft", "energy_above_hull_meV_per_atom": 38, "magnetic_order": "antiferromagnetic"}, "notes_on_the_results": {"notes": ["The anisotropy is not settled, since the spins' response to spin–orbit coupling comes out unstable. An unstable response may be the method's fault, or the calculated collinear order may be no minimum.", "The remaining notes are on the crystal's structure and ground state.", "In its magnetic order, a distortion strains the crystal by up to 0.8% and shifts atoms by up to 0.05 Å, which is averaged out in the structure that is given."]}, "run_times": {"this_calculation": ["r²SCAN single point with force-theorem magnetic anisotropy, stopped by an error, 3 runs (18 atoms, 245 k-points, spin-polarised): 2.8 to 6.5 min each on 16 vCPUs (AMD EPYC), summing to 13 min."]}}